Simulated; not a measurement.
{"material": "NiAl(110) on GeO₂(110) (rutile structure)", "family": "metal films on ceramics with which they would react", "design": {"metal": "NiAl(110)", "substrate": "r-GeO2(110)"}, "interface": "NiAl(110) on GeO₂(110) (rutile structure)", "metal_structure": "caesium chloride", "model": "A clean film on a clean face, at 0 K. It is strained to a common cell with at least six of its atoms to a layer, and never to a smaller one or a multiple of that, even where the two lattices match, so it usually meets the face at many different sites. The work of adhesion is the work to part them, or twice the metal's surface energy if that is less. The contact angle follows from it by the Young–Dupré equation.", "method": "r²SCAN+rVV10 with PAW at 450 eV, in the DFT code. The learned potential PET-MAD searched for the face's reconstruction and the film's placing, and DFT relaxed the lowest that it found, with the ceramic's lower half held and the film's outer layers rigid. There is no dipole correction. The ceramic's surface energy is the mean for slabs of six and of seven layers, which give 1.44 and 1.45 J/m², by r²SCAN+rVV10, with its own PAW datasets and a smooth cutoff centred on 540 eV. Those two had every atom free, 0.05 eV of smearing and a dipole correction. Each material's crystal, the ceramic's surface energy, the metal's and an insulator's band edges were calculated once beforehand, and aren't among this design's timed runs. The crystals and edges are from the DFT code, and a surface energy whose method isn't given above is from the DFT code.", "check_against_measurements": {"summary": "This method failed its check. On 45 pairs that would react, changes in the work of adhesion were 1.3 J/m² from those of liquid drops, mostly read at second hand, where 0.45 was allowed and predicting none gives 0.94. Under half of the large changes had the right sign. The drops' works were divided by 0.78, for temperature. A real drop lies on the products of its reaction, while this film lies on the unreacted crystal. The angle was not scored, and the height and any barrier are unchecked.", "properties": {}}, "warnings": ["A barrier below about 1 eV may be no barrier at all, since r²SCAN's Fermi level stops near its own conduction edge, which lies up to 0.8 eV below HSE06's.", "The film is perfectly ordered, and none of its elements is let gather at a face. Its contact angle is only formal."], "caution": "Some of these results are doubtful; see the notes after them.", "work_of_adhesion_J_per_m2": 1.43, "work_to_part_J_per_m2": 1.43, "work_to_part_before_sides_relax_J_per_m2": 3.72, "work_to_part_by_PET_MAD_J_per_m2": 0.99, "given_back_as_sides_relax_J_per_m2": {"film": 0.15, "ceramic": 2.14}, "contact_angle_degrees": 107, "metal_surface_energy_J_per_m2": 2.0, "ceramic_surface_energy_mean_of_both_faces_J_per_m2": 1.44, "first_layer_above_highest_ceramic_atom_angstrom": 1.39, "first_layer_to_nearest_ceramic_atom": {"Al–O": {"least_angstrom": 1.83, "mean_angstrom": 2.47, "film_atoms": 6, "film_atoms_near_the_least": 3, "near_means_within_angstrom": 0.35}, "Al–Ge": {"least_angstrom": 3.02, "mean_angstrom": 3.23, "film_atoms": 6, "film_atoms_near_the_least": 4, "near_means_within_angstrom": 0.35}, "Ni–O": {"least_angstrom": 1.94, "mean_angstrom": 2.62, "film_atoms": 6, "film_atoms_near_the_least": 3, "near_means_within_angstrom": 0.35}, "Ni–Ge": {"least_angstrom": 2.31, "mean_angstrom": 3.01, "film_atoms": 6, "film_atoms_near_the_least": 2, "near_means_within_angstrom": 0.35}}, "in_the_top_angstrom_of_a_cell_of_the_bare_face": "1 O", "area_angstrom2": 71.4, "film_principal_strains": [0.067, -0.0345], "angle_as_laid_between_film_shortest_in_plane_bond_and_face_shortest_repeat_degrees": 12.2, "k_mesh": [3, 3, 1], "electron_barrier_with_HSE06_edges_eV": 0.67, "ceramic_HSE06_gap_on_its_mesh_eV": 3.82, "barrier_range_over_the_middle_atoms_eV": 2.61, "barrier_definition": "The bulk's HSE06 conduction edge, lined up on the electrostatic potential at the slab's middle atoms, less the slab's r²SCAN+rVV10 Fermi level. The range is the span of those atoms' line-ups. That span is between single sites of a thin, relaxed slab, and isn't the mean's error. In 173 test designs the innermost atoms alone moved the mean by at most about 0.25 eV.", "bulk_HSE06_and_r2SCAN_edges_seconds_on_16_CPUs": 10, "crystals": ["NiAl is indexed in Pm-3m, with a = 2.857 Å, as DFT relaxed it. It started from the Crystallography Open Database's entry 9008802, which PET-MAD relaxed first."], "structure_relaxed_by_PET_MAD": {"cell_angstrom": [[-6.219, 5.737, 0.0], [-6.219, -5.737, 0.0], [0.0, 0.0, 27.696]], "elements": ["O", "O", "O", "O", "Ge", "Ge", "Ge", "Ge", "O", "O", "O", "O", "O", "O", "O", "O", "Ge", "Ge", "Ge", "Ge", "O", "O", "O", "O", "O", "O", "O", "O", "Ge", "Ge", "Ge", "Ge", "O", "O", "O", "O", "O", "O", "O", "O", "Ge", "Ge", "Ge", "Ge", "O", "O", "O", "O", "O", "O", "O", "O", "Ge", "Ge", "Ge", "Ge", "O", "O", "O", "O", "O", "O", "O", "O", "Ge", "Ge", "Ge", "Ge", "O", "O", "O", "O", "Al", "Al", "Al", "Al", "Al", "Al", "Ni", "Ni", "Ni", "Ni", "Ni", "Ni", "Al", "Al", "Al", "Al", "Al", "Al", "Ni", "Ni", "Ni", "Ni", "Ni", "Ni", "Al", "Al", "Al", "Al", "Al", "Al", "Ni", "Ni", "Ni", "Ni", "Ni", "Ni", "Al", "Al", "Al", "Al", "Al", "Al", "Ni", "Ni", "Ni", "Ni", "Ni", "Ni"], "positions_angstrom": [[-3.109, 2.868, 5.5], [-3.109, -0.001, 5.5], [-9.328, -0.001, 5.5], [-9.328, 2.868, 5.5], [-9.328, -1.435, 6.576], [-3.109, 1.434, 6.576], [-9.328, 1.434, 6.576], [-3.109, -1.435, 6.576], [-5.066, 4.302, 6.584], [-5.066, 1.434, 6.584], [-5.066, -4.303, 6.584], [-5.066, -1.435, 6.584], [-7.372, -1.435, 6.583], [-7.372, -4.303, 6.583], [-7.372, 1.434, 6.583], [-7.372, 4.302, 6.583], [-6.219, -2.869, 6.834], [-6.219, 5.737, 6.834], [-6.219, -0.0, 6.834], [-6.219, 2.868, 6.834], [-3.11, 2.868, 7.942], [-3.11, -0.0, 7.942], [-9.329, -0.0, 7.942], [-9.329, 2.868, 7.942], [-6.219, -2.869, 8.642], [-6.219, 5.737, 8.642], [-6.219, -0.0, 8.642], [-6.219, 2.868, 8.642], [-6.219, -1.434, 9.844], [-6.219, -4.303, 9.844], [-6.219, 1.434, 9.844], [-6.219, 4.303, 9.844], [-8.12, -1.434, 9.844], [-1.901, 1.434, 9.844], [-8.12, 1.434, 9.844], [-1.901, -1.434, 9.844], [-10.537, -1.434, 9.844], [-4.318, 1.434, 9.844], [-10.537, 1.434, 9.844], [-4.318, -1.434, 9.844], [-3.11, 2.869, 9.844], [-3.11, -0.0, 9.844], [-9.329, 0.0, 9.844], [-3.11, -2.869, 9.844], [-6.182, -2.858, 11.076], [-6.228, 5.735, 11.005], [-6.209, -0.009, 11.005], [-6.253, 2.866, 11.046], [-3.088, 2.884, 11.784], [-3.122, 0.038, 11.793], [-9.329, -0.006, 11.882], [-9.359, 2.845, 11.958], [-9.346, -1.469, 13.024], [-3.114, 1.489, 13.012], [-9.364, 1.378, 13.15], [-3.098, -1.344, 12.942], [-5.112, 4.252, 13.153], [-5.052, 1.451, 13.089], [-5.022, -4.287, 13.238], [-4.893, -1.572, 13.451], [-7.309, -1.439, 13.23], [-7.389, -4.251, 13.166], [-7.432, 1.434, 13.203], [-7.509, 4.191, 13.248], [-6.179, -2.873, 12.856], [-6.255, 5.728, 13.839], [-6.208, 0.067, 13.859], [-6.256, 2.848, 12.814], [-3.128, 2.865, 14.226], [-3.081, 0.072, 14.225], [-9.407, -0.178, 14.344], [-9.217, 2.302, 14.817], [-8.087, 1.434, 16.016], [-11.279, 4.246, 16.143], [-10.161, -0.503, 16.02], [-13.235, 2.325, 16.205], [-12.207, -2.46, 16.209], [-15.329, 0.368, 16.02], [-8.616, 3.777, 16.337], [-5.699, 0.84, 16.103], [-10.747, 1.945, 16.258], [-7.506, -1.003, 16.271], [-12.647, -0.068, 16.122], [-9.601, -2.939, 16.179], [-9.652, 2.805, 18.212], [-6.531, -0.067, 18.201], [-11.712, 0.898, 18.167], [-8.61, -1.981, 18.151], [-13.749, -1.018, 18.16], [-10.696, -3.895, 18.103], [-7.077, 2.302, 18.155], [-10.168, 5.208, 18.085], [-9.106, 0.431, 18.037], [-12.221, 3.285, 18.217], [-11.158, -1.478, 18.132], [-14.336, 1.341, 18.105], [-8.09, 1.373, 20.176], [-11.2, 4.241, 20.176], [-10.163, -0.54, 20.176], [-13.273, 2.329, 20.176], [-12.236, -2.452, 20.176], [-15.346, 0.416, 20.176], [-8.608, 3.763, 20.176], [-5.499, 0.895, 20.176], [-10.681, 1.851, 20.176], [-7.572, -1.018, 20.176], [-12.754, -0.062, 20.176], [-9.645, -2.93, 20.176], [-9.645, 2.807, 22.196], [-6.535, -0.062, 22.196], [-11.718, 0.895, 22.196], [-8.608, -1.974, 22.196], [-13.791, -1.018, 22.196], [-10.681, -3.886, 22.196], [-7.053, 2.329, 22.196], [-10.163, 5.198, 22.196], [-9.126, 0.416, 22.196], [-12.236, 3.285, 22.196], [-11.2, -1.496, 22.196], [-14.309, 1.373, 22.196]]}, "structure_relaxed_by_DFT": {"cell_angstrom": [[-6.219, 5.737, 0.0], [-6.219, -5.737, 0.0], [0.0, 0.0, 27.696]], "elements": ["O", "O", "O", "O", "Ge", "Ge", "Ge", "Ge", "O", "O", "O", "O", "O", "O", "O", "O", "Ge", "Ge", "Ge", "Ge", "O", "O", "O", "O", "O", "O", "O", "O", "Ge", "Ge", "Ge", "Ge", "O", "O", "O", "O", "O", "O", "O", "O", "Ge", "Ge", "Ge", "Ge", "O", "O", "O", "O", "O", "O", "O", "O", "Ge", "Ge", "Ge", "Ge", "O", "O", "O", "O", "O", "O", "O", "O", "Ge", "Ge", "Ge", "Ge", "O", "O", "O", "O", "Al", "Al", "Al", "Al", "Al", "Al", "Ni", "Ni", "Ni", "Ni", "Ni", "Ni", "Al", "Al", "Al", "Al", "Al", "Al", "Ni", "Ni", "Ni", "Ni", "Ni", "Ni", "Al", "Al", "Al", "Al", "Al", "Al", "Ni", "Ni", "Ni", "Ni", "Ni", "Ni", "Al", "Al", "Al", "Al", "Al", "Al", "Ni", "Ni", "Ni", "Ni", "Ni", "Ni"], "positions_angstrom": [[-3.109, 2.868, 5.5], [-3.109, -0.001, 5.5], [-9.328, -0.001, 5.5], [-9.328, 2.868, 5.5], [-9.328, -1.435, 6.576], [-3.109, 1.434, 6.576], [-9.328, 1.434, 6.576], [-3.109, -1.435, 6.576], [-5.066, 4.302, 6.584], [-5.066, 1.434, 6.584], [-5.066, -4.303, 6.584], [-5.066, -1.435, 6.584], [-7.372, -1.435, 6.583], [-7.372, -4.303, 6.583], [-7.372, 1.434, 6.583], [-7.372, 4.302, 6.583], [-6.219, -2.869, 6.834], [-6.219, 5.737, 6.834], [-6.219, -0.0, 6.834], [-6.219, 2.868, 6.834], [-3.11, 2.868, 7.942], [-3.11, -0.0, 7.942], [-9.329, -0.0, 7.942], [-9.329, 2.868, 7.942], [-6.219, -2.869, 8.642], [-6.219, 5.737, 8.642], [-6.219, -0.0, 8.642], [-6.219, 2.868, 8.642], [-6.219, -1.434, 9.844], [-6.219, -4.303, 9.844], [-6.219, 1.434, 9.844], [-6.219, 4.303, 9.844], [-8.12, -1.434, 9.844], [-1.901, 1.434, 9.844], [-8.12, 1.434, 9.844], [-1.901, -1.434, 9.844], [-10.537, -1.434, 9.844], [-4.318, 1.434, 9.844], [-10.537, 1.434, 9.844], [-4.318, -1.434, 9.844], [-3.11, 2.869, 9.844], [-3.11, 0.0, 9.844], [-9.329, 0.0, 9.844], [-3.11, -2.869, 9.844], [-6.188, -2.859, 11.052], [-6.229, 5.735, 11.003], [-6.211, -0.011, 10.999], [-6.252, 2.867, 11.029], [-3.087, 2.88, 11.754], [-3.11, 0.024, 11.761], [-9.329, -0.016, 11.84], [-9.348, 2.843, 11.909], [-9.344, -1.475, 13.001], [-3.117, 1.477, 12.979], [-9.362, 1.376, 13.105], [-3.093, -1.36, 12.922], [-5.102, 4.249, 13.109], [-5.04, 1.438, 13.029], [-5.025, -4.295, 13.172], [-4.903, -1.56, 13.349], [-7.319, -1.445, 13.196], [-7.396, -4.257, 13.115], [-7.428, 1.413, 13.135], [-7.501, 4.191, 13.198], [-6.181, -2.874, 12.838], [-6.253, 5.731, 13.778], [-6.201, 0.061, 13.807], [-6.25, 2.837, 12.808], [-3.134, 2.854, 14.184], [-3.084, 0.061, 14.19], [-9.419, -0.171, 14.299], [-9.213, 2.326, 14.728], [-8.121, 1.46, 15.981], [-11.293, 4.273, 16.162], [-10.166, -0.493, 15.982], [-13.227, 2.328, 16.169], [-12.226, -2.452, 16.15], [-15.331, 0.372, 15.981], [-8.655, 3.796, 16.311], [-5.754, 0.854, 16.034], [-10.73, 1.973, 16.221], [-7.522, -0.994, 16.242], [-12.638, -0.062, 16.077], [-9.59, -2.93, 16.11], [-9.647, 2.807, 18.178], [-6.528, -0.056, 18.152], [-11.712, 0.895, 18.112], [-8.628, -1.978, 18.105], [-13.742, -1.003, 18.107], [-10.701, -3.889, 18.035], [-7.08, 2.305, 18.089], [-10.159, 5.219, 18.044], [-9.108, 0.434, 17.977], [-12.227, 3.286, 18.168], [-11.156, -1.475, 18.066], [-14.353, 1.354, 18.048], [-8.09, 1.377, 20.112], [-11.199, 4.246, 20.112], [-10.163, -0.535, 20.112], [-13.272, 2.334, 20.112], [-12.236, -2.447, 20.112], [-15.345, 0.421, 20.112], [-8.608, 3.768, 20.112], [-5.498, 0.899, 20.112], [-10.681, 1.856, 20.112], [-7.572, -1.013, 20.112], [-12.754, -0.057, 20.112], [-9.644, -2.926, 20.112], [-9.644, 2.812, 22.133], [-6.535, -0.057, 22.133], [-11.718, 0.899, 22.133], [-8.608, -1.969, 22.133], [-13.791, -1.013, 22.133], [-10.681, -3.882, 22.133], [-7.053, 2.334, 22.133], [-10.163, 5.202, 22.133], [-9.126, 0.421, 22.133], [-12.236, 3.29, 22.133], [-11.199, -1.491, 22.133], [-14.309, 1.377, 22.133]]}, "notes_on_the_results": {"warnings": ["The ceramic's top, from which the height is taken, is at its highest O, and 0.54 Å above the bare face's. Of the atoms in its outer 1 Å, 3 of 7 O have risen by 0.11 to 0.54 Å and 2 of 2 Ge have risen by 0.93 to 0.95 Å. The rest have kept their heights within 0.1 Å.", "The film lies on a thinner slab than the surface energy is for, and wasn't tried on a thicker one.", "By PET-MAD's energies of known phases, these two would react, by 0.77 eV an atom. This is their contact before any new phase has grown."]}, "run_times": ["search of a film's placings with PET-MAD (120 atoms): 159 s on 16 vCPUs (AMD EPYC).", "r²SCAN+rVV10 relaxation of a slab, 6 runs (48 to 120 atoms): 39 to 561 s each on 16 vCPUs (AMD EPYC, Intel Xeon).", "r²SCAN+rVV10 levels of a slab (120 atoms): 79 s on 16 vCPUs (Intel Xeon)."]}